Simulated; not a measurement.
{"formula": "Hf4As3P", "space_group": "P-3m1", "property": "electric field gradients and quadrupole couplings", "method": {"name": "r²SCAN", "program": "dft", "known_error": "In our tests on 74 crystals, 83 quadrupole couplings of various elements lay typically 10% from the measured ones, and within 25% four times in five, though small ones can be far off."}, "notes": ["The gradients are for atoms at rest. Vzz is the tensor's principal value of largest size. A coupling is the size of eQVzz/h, for the isotope's tabulated quadrupole moment Q (Stone, IAEA, INDC(NDS)-0833, 2021). A site's number counts its element's sites in the structure's order.", "Spin–orbit coupling is left out, which can move the gradients at and beside Hf. In our tests it moved some heavy elements' by next to nothing, and Bi's in Bi₂Se₃ by over half."], "caution": "Some of these results are doubtful; see the notes after them.", "structure": {"cell": {"a": 3.753, "c": 12.617}, "sites": [["Hf", "2d", "1/3", "2/3", 0.12], ["Hf", "2d", "1/3", "2/3", 0.391], ["As", "1a", 0, 0, 0], ["As", "2d", "1/3", "2/3", 0.7464], ["P", "1b", 0, 0, 0.5]], "relaxed_in": "r²SCAN", "starting_structure": "a calculated one from the Open Quantum Materials Database"}, "values": {"sites": {"Hf1": {"Vzz_1e21_V_per_m2": -7.16, "asymmetry": 0.0, "isotope": "177Hf", "quadrupole_coupling_size_MHz": 584, "highest_NQR_line_MHz": 125}, "Hf2": {"Vzz_1e21_V_per_m2": -8.04, "asymmetry": 0.0, "isotope": "177Hf", "quadrupole_coupling_size_MHz": 655, "highest_NQR_line_MHz": 140}, "As1": {"Vzz_1e21_V_per_m2": 2.58, "asymmetry": 0.0, "Vzz_axis": "along c", "isotope": "75As", "quadrupole_coupling_size_MHz": 19.4, "highest_NQR_line_MHz": 9.71}, "As2": {"Vzz_1e21_V_per_m2": -0.34, "asymmetry": 0.0, "Vzz_axis": "along c", "isotope": "75As", "quadrupole_coupling_size_MHz": 2.54, "highest_NQR_line_MHz": 1.27}, "P": {"Vzz_1e21_V_per_m2": 0.75, "asymmetry": 0.0}}}, "ground_state": {"method": "r²SCAN", "program": "dft", "energy_above_hull_meV_per_atom": 1, "magnetic_order": "none"}, "notes_on_the_results": {"notes": ["By Löwdin's projections, As1's p orbital along the axis of Vzz holds 1.28 electrons, and the two across it 1.30 each on average; As2's p orbital along the axis of Vzz holds 1.31 electrons, and the two across it 1.28 each on average. These counts move charge from anions to cations, so they compare only between sites with like neighbours, and to about 0.03 electron. In our tests an imbalance of under 0.2 electron followed the gradient poorly.", "At Hf1, Hf2 and P, a coarser mesh of k-points may change the gradient by up to a quarter, or by 0.04 × 10²¹ V/m² where it is small."]}, "run_times": {"this_property": ["r²SCAN single point with electric field gradients, 2 runs (8 atoms): 13 s (3,388 k-points) and 15 s (1,445 k-points) on 16 vCPUs (AMD EPYC).", "r²SCAN single point (8 atoms, 676 k-points): 28 s on 4 vCPUs (AMD EPYC).", "Together these used 9.3 vCPU-minutes."]}}